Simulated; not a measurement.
{"formula": "Si", "space_group": "Fd-3m", "property": "point defect", "of": {"defect": "interstitial P"}, "method": {"name": "DD-RSH-CAM supercell at one k-point, with the atoms relaxed from where r²SCAN left them after a search in PBEsol, and corrected for its size, with r²SCAN's changes of energy in a larger supercell of 256 atoms", "program": "VASP 6.6.1, with our DFT code for the band gap and the permittivities, our DFT code for the step to the valence-band top, and pydefect 0.10.1 for the correction", "known_error": "This sort of defect wasn't checked systematically, but donors' levels deeper than 0.1 eV were 0.4 eV from measured ones on average, and anion vacancies' 0.2 eV; those tests had no larger supercell and no relaxation in the hybrid. This method failed a later check on impurities in Si. It missed 2 of 9 measured levels, and we allowed at most a fifth. With each missed one put at a band edge, it was off by 11% of the gap on average, and a guess of mid-gap by 25%. That leaves out 24 more, which it hadn't settled or hadn't been run for. Any check of this hybrid's levels against measurement, here or in the notes, used r²SCAN's step from the supercell's highest filled level to the valence-band top. None was repeated with the hybrid's own step, which is used here. That step is calculated in our DFT code, and is taken to be the same in VASP. None of our checks against measurement used the larger supercell that is used here, or its k-point."}, "notes": ["Each charge's spin was chosen at a k-point that splits degenerate levels, and in PBEsol unless another came close there, so a higher one may be the true one. Only its likeliest places were calculated, so a lower one may have been missed. Only the nearest neighbours are listed, so longer bonds may be left out."], "caution": "Some of these results are doubtful; see the notes after them.", "values": {"host_band_gap_eV": 1.08, "stable_charges": [1, 0, -1], "transition_levels": [{"charges": "+1/0", "above_valence_band_eV": 0.5, "below_conduction_band_eV": 0.59}, {"charges": "0/-1", "above_valence_band_eV": 0.64, "below_conduction_band_eV": 0.44}]}, "structure": {"origin_choice": 2, "cell": {"a": 5.444}, "sites": [["Si", "8a", 0.125, 0.125, 0.125]], "relaxed_in": "r²SCAN", "starting_structure": "a measured one from the Crystallography Open Database"}, "ground_state": {"method": "r²SCAN", "program": "our DFT code", "energy_above_hull_meV_per_atom": 0, "magnetic_order": "none"}, "notes_on_the_results": {"notes": ["Charges from +1 to −3 were calculated, in a supercell of 54 atoms whose images lie 11.5 Å apart. There, at one mean-value k-point, away from Γ, VASP relaxed 19 defect structures with PBEsol, and then, with r²SCAN, the best at each charge that the defect held. A relaxation stops, often at its first step in the second functional, once it is predicted to gain under 4 meV more in the first or 8 meV in the second, and that gain is counted. One that runs out of steps may have up to 50 meV left. The size correction (after Kumagai and Oba) uses a static permittivity of 11.7.", "VASP then relaxed the perfect cell and five of the defect's structures in DD-RSH-CAM, on the same lattice. The perfect cell's atoms hardly moved. The valence-band top is the perfect cell's highest level, moved by DD-RSH-CAM's own step from its k-point to the true top, and the gap of 1.1 eV is DD-RSH-CAM's by our DFT code. The step from the perfect cell's highest filled level to the valence-band top is 0.21 eV, by two DD-RSH-CAM runs in our DFT code on r²SCAN's structures: the perfect supercell at its one k-point, and the crystal's own cell on a k-mesh. Having only one k-point shifts that level, usually downwards through the exact exchange, and counting the step from it cancels that error. DD-RSH-CAM's share of exact exchange falls from 100% at short range to 8% at long range, which is the inverse of the crystal's electronic permittivity, and is half way between at 0.4 Å.", "With r²SCAN, VASP also relaxed the states that come within 1 eV of being stable in a larger supercell, of 256 atoms whose images lie 18.9 Å apart, and corrected them likewise. That changed their energies by +0.13 eV at +1, +0.13 eV at 0 and −0.06 eV at −1. That cell is body-centred cubic, and its one k-point, the zone's corner P, at (¼, ¼, ¼), keeps the whole symmetry of a tetrahedral site. The first cell's k-point doesn't, and so it splits degenerate levels, and can lower a defect's energy and distort it falsely. So a distortion that is described here may be partly or wholly false. DD-RSH-CAM wasn't run in that cell, and its energies at those charges are given the same changes. A still larger cell might move a level by up to as much again, either way.", "The structure changes from the first supercell to the larger, by about 0.3 Å at a charge of 0 and 0.5 Å at a charge of −1. So that change of energy includes a change of form, which the hybrid may not share, and the levels beside such a charge are less sure.", "As the Fermi level rises through the gap, the defect's charge goes from +1 to 0, then −1. (+1/0) lies 0.50 eV above the valence-band top and 0.59 eV below the conduction-band bottom. (0/−1) lies 0.64 eV above the valence-band top and 0.44 eV below the conduction-band bottom.", "At a charge of −1, it has 3 Si at 2.12 to 2.57 Å, and one Si atom has moved 0.7 Å away from it. At a charge of 0, with one unpaired electron and 54% of the atoms' spin on one P, it has 2 Si at 2.15 to 2.21 Å, and one Si atom has moved 0.8 Å away from it. At a charge of +1, it has 6 Si at 2.34 to 2.37 Å.", "The defect's own relaxation in DD-RSH-CAM gained 0.00 eV at +1, 0.01 eV at 0, 0.01 eV at −1, 0.00 eV at −2 and 0.00 eV at −3.", "No figures are given for its capture of an electron at a charge of +1, since the atoms' relaxation between the two charges was calculated only in the first supercell, whose k-point can distort them falsely.", "The charge 0 is stable by only 0.07 eV, which is within this method's error, so it may not be stable at all.", "The remaining notes are on the crystal's structure and ground state.", "At its size, the gap in r²SCAN is typically 20 to 40% too narrow, by our tests, and can be under half the real one."]}, "run_times": {"this_property": ["Our DFT code, r²SCAN DFPT permittivity and Born charges with their ground state (2 atoms, 7×7×7 k-mesh, 12×12×12 k-mesh for the density and further k-points of its own for the field's response): 10 s on 4 vCPUs (Intel Xeon).", "Our DFT code, RPA@r²SCAN dielectric matrix at one q-point with its ground state (2 atoms, 2×2×2 k-mesh, 362 empty bands, 150 eV screening cutoff): 2 s on 4 vCPUs (Intel Xeon).", "Our DFT code, DD-RSH-CAM single point (2 atoms, 7×7×7 k-mesh): 3 s on 16 vCPUs (Intel Xeon).", "Our DFT code, DD-RSH-CAM's screened stand-in single point with band energies (2 atoms, 7×7×7 k-mesh, bands at 3 k-points): 5 s on 16 vCPUs (Intel Xeon).", "Our DFT code, r²SCAN single point (2 atoms, 6×6×6 k-mesh): 5 s on 4 vCPUs (Intel Xeon).", "Our DFT code, HSE06 single point with band energies (2 atoms, 7×7×7 k-mesh, bands at 3 k-points): 4 s on 16 vCPUs (Intel Xeon).", "Our DFT code, r²SCAN single point with band energies (2 atoms, 432 k-points, bands at 4 k-points): 5 s on 4 vCPUs (Intel Xeon).", "Our DFT code, r²SCAN DFPT Γ-point phonons, permittivity and Born charges with their ground state (2 atoms, 7×7×7 k-mesh, 12×12×12 k-mesh for the density and further k-points of its own for the field's response): 14 s on 4 vCPUs (Intel Xeon).", "pydefect, finite-size charge corrections, 30 runs: 1 to 4 s each on 4 vCPUs, summing to 70 s.", "Our DFT code, DD-RSH-CAM single point of the perfect supercell for the step to the valence-band top (54 atoms, 1 k-point): 14 s on 16 vCPUs (Intel Xeon).", "Our DFT code, DD-RSH-CAM single point with band edges for the step to the valence-band top (2 atoms, 576 k-points): 33 s on 16 vCPUs (Intel Xeon).", "Its runs, timed or not, include those on the perfect crystal, and the semilocal search for the defect's structures."]}}